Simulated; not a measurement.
{"title": "The resistivity that dilute Cl adds to CuAl", "method": "Plane-wave PAW DFT in our DFT code, at 570 eV with a Fermi–Dirac smearing of 0.1 eV. In a small cell of 80 sites, r²SCAN relaxed each defect from one or more shaken starts with no symmetry, and the lowest end was searched for lower electronic and magnetic states in each functional but LAK, which is run without spin, and only where r²SCAN finds no moment. A moment that gains under 0.01 eV is dropped. That form, and up to two within 0.2 eV of it, were then relaxed with their symmetry held in a large cell of 240 sites at the crystal's own lattice, which chose between them. The resistivity is that of a lone defect in the infinite metal, to all orders in the large cell's self-consistent potential (on 3×3×3 k-points), and is averaged over its equivalent sites and orientations. One at.% is one defect for each 100 of the crystal's atoms. Between the sites, a separate search in that small cell began from the host's own relaxed interstitials, with the guest in the place of a neighbouring host atom. Up to five of its lowest new ends were further starts, and were ranked in the large cell too. One is taken if it's lower by about 0.02 eV or more. At the Al site 2d and the Cu site 2a, a separate search in that small cell began with the guest in holes beside the empty site, or in the place of an unlike neighbour that had moved onto it. A few of its lowest new ends were further starts, and were ranked in the large cell too. One is taken if it's lower by about 0.02 eV or more. At the Al site 2d and the Cu site 2a, a lower form of another sort, with the guest well off that site or a host atom off its own, is given separately, as a pair. Its gain is from the final runs, while the energies of the next lowest ends are the relaxations', so the two can differ. PBEsol, RPBE and LAK take the same structure, scaled to their own volume of the crystal. It's the cold, dilute limit, with no phonons, clusters or Kondo effect, and with no spin–orbit coupling unless that is named.", "our tests": "In our r²SCAN tests on about ten symmetric defects in six good metals, a denser mesh or a smearing of 0.04 eV changed the resistivity by at most 2%, and a cell of half the size by at most 4% (or 5% for one very weak scatterer). On 28 impurities' places, about twice as many fresh starts of the same kinds found nothing lower by more than about 0.01 eV, but other kinds of start often did. The functionals' spread is no bound on the error. Every guest between the sites also had a separate search, which began with it in a host atom's place. That found a lower form for about one in twelve, all in compounds, and their records give that form or tell of it. About half of all the guests between the sites also had a wider search in VASP, which led to a form lower than ours for about 4% of them, so some of the rest probably have one too. Where H, B, C, N, O, F, P, S, Cl or Ar stands for a host atom, it was also searched from farther off that site. That found a lower form or pair at about one site in five, as their records say. Other guests had that search only in a few roomy hosts. About 600 of the searched sites also had a wider search in VASP, which led to a still lower form or pair at about 4% of them, so some of the rest probably have one too.", "lab check": "This method passed its lab check on elemental metals. The main method differed from the measured residual resistivities of 67 solutes and vacancies, in 12 elemental metals, by 30% on average, where our limit for passing is 35%. The 6 vacancies were off by a factor of 1.6 on average (5 too high), and the 12 solutes in cobalt by a factor of 1.6 on average (11 too low). The worst was a magnetic solute, too low by a factor of 4.9 in r²SCAN, but within a quarter in three other functionals. The main method differed from 6 less certain values, among them Ru's only two, by a factor of 2.3 on average. We found no measurement for Rh, Ir or a compound.", "host": {"formula": "CuAl", "structure": "space group C2/m", "space group": "C2/m (12)", "a, b and c in r²SCAN, Å": [11.977, 4.065, 6.856], "α, β and γ, degrees": [90.0, 124.9, 90.0]}, "defects": [{"defect": "Cl as an extra atom that has pushed Cu off its site", "the added resistivity in the dilute limit, in µΩ·cm per at.%, as a mean over directions": {"r²SCAN": 26.4, "PBEsol": 25.4, "RPBE": 24.8, "LAK": 26.3}, "the methods' range, as % of their mean": 6, "that resistivity along each axis, in r²SCAN": {"a": 32.9, "b": 22.2, "c": 23.8}, "that resistivity from the small cell, in r²SCAN": {"relaxed": 26.2}, "the relaxed defect, in r²SCAN": {"nearest atoms' distances from it, Å (and those of their sites in the perfect crystal)": ["1 Al at 2.24 (1.94)", "1 Al at 2.32 (1.53)", "1 Al at 2.40 (2.27)"], "largest move of a host atom, Å": 3.0, "its distance from the nearest site, which is Cu's, Å": 1.28, "host atoms that moved over 1 Å": ["Cu by 3.00 Å, to 2.13 Å from the nearest site, which is Al's"], "swelling of the crystal at a fixed number of sites, Å³, from the stress": 23.0, "Bader charge, e": -1.13}, "search": {"starts": 7, "of which ended in this form": 1, "next lowest ends, in r²SCAN": [{"eV higher, in the large cell": 0.34, "nearest atoms": {"Al": 3, "Cu": 2}, "shortest distance, Å": 2.28}, {"eV higher, in the small cell": 0.96, "nearest atoms": {"Al": 3, "Cu": 5}, "shortest distance, Å": 2.34}, {"eV higher, in the small cell": 1.12, "nearest atoms": {"Al": 4, "Cu": 3}, "shortest distance, Å": 2.32}]}, "doubts": ["Some of these results are doubtful; see the notes after them."], "notes_on_the_results": {"doubts": ["A host atom has moved 3.00 Å from its site, so the method is less reliable for it."]}}, {"defect": "Cl bound to a vacancy on the Al site 2d", "the added resistivity in the dilute limit, in µΩ·cm per at.%, as a mean over directions": {"r²SCAN": 19.8, "PBEsol": 19.2, "RPBE": 18.6, "LAK": 19.9}, "the methods' range, as % of their mean": 7, "that resistivity along each axis, in r²SCAN": {"a": 25.1, "b": 15.8, "c": 17.1}, "that resistivity from the small cell, in r²SCAN": {"relaxed": 19.6, "with the host's atoms left on their sites": 18.7}, "the relaxed defect, in r²SCAN": {"nearest atoms' distances from it, Å (and those of their sites in the perfect crystal)": ["1 Cu at 2.30 (2.18)", "2 Cu at 2.39 (2.21)", "1 Al at 2.43 (2.08)", "1 Cu at 2.79 (2.80)"], "largest move of a host atom, Å": 0.37, "distance from the site's middle, Å": 0.8, "swelling of the crystal at a fixed number of sites, Å³, from the stress": 10.3, "Bader charge, e": -0.82}, "search": {"starts": 2, "of which ended in this form": 2}, "doubts": ["Some of these results are doubtful; see the notes after them."], "notes_on_the_results": {"doubts": ["In r²SCAN it's only metastable, since the same atoms are 0.16 eV lower as a pair: Cl at a vacancy of Cu, near Cu on the Al site 2d."]}}, {"defect": "Cl bound to a vacancy on the Al site 4i (number 1)", "the added resistivity in the dilute limit, in µΩ·cm per at.%, as a mean over directions": {"r²SCAN": 23.7, "PBEsol": 23.0, "RPBE": 22.9, "LAK": 24.0}, "the methods' range, as % of their mean": 5, "that resistivity along each axis, in r²SCAN": {"a": 29.3, "b": 18.7, "c": 22.1}, "that resistivity from the small cell, in r²SCAN": {"relaxed": 23.9, "with the host's atoms left on their sites": 23.0}, "the relaxed defect, in r²SCAN": {"nearest atoms' distances from it, Å (and those of their sites in the perfect crystal)": ["1 Cu at 2.28 (1.85)", "2 Al at 2.49 (2.35)"], "largest move of a host atom, Å": 0.43, "distance from the site's middle, Å": 0.82, "swelling of the crystal at a fixed number of sites, Å³, from the stress": 10.7, "Bader charge, e": -0.88}, "search": {"starts": 2, "of which ended in this form": 2}}, {"defect": "Cl bound to a vacancy on the Al site 4i (number 2)", "the added resistivity in the dilute limit, in µΩ·cm per at.%, as a mean over directions": {"r²SCAN": 16.7, "PBEsol": 16.1, "RPBE": 16.1, "LAK": 16.8}, "the methods' range, as % of their mean": 4, "that resistivity along each axis, in r²SCAN": {"a": 16.0, "b": 16.2, "c": 15.0}, "that resistivity from the small cell, in r²SCAN": {"relaxed": 16.6, "with the host's atoms left on their sites": 15.2}, "the relaxed defect, in r²SCAN": {"nearest atoms' distances from it, Å (and those of their sites in the perfect crystal)": ["1 Al at 2.27 (2.01)", "2 Cu at 2.30 (2.11)"], "largest move of a host atom, Å": 0.26, "distance from the site's middle, Å": 0.89, "swelling of the crystal at a fixed number of sites, Å³, from the stress": 10.7, "Bader charge, e": -0.83}, "search": {"starts": 2, "of which ended in this form": 2}}, {"defect": "Cl bound to a vacancy on the Cu site 2a", "the added resistivity in the dilute limit, in µΩ·cm per at.%, as a mean over directions": {"r²SCAN": 18.3, "PBEsol": 17.5, "RPBE": 16.7, "LAK": 18.4}, "the methods' range, as % of their mean": 10, "that resistivity along each axis, in r²SCAN": {"a": 22.2, "b": 13.7, "c": 17.6}, "that resistivity from the small cell, in r²SCAN": {"relaxed": 17.7, "with the host's atoms left on their sites": 13.8}, "the relaxed defect, in r²SCAN": {"nearest atoms' distances from it, Å (and those of their sites in the perfect crystal)": ["2 Al at 2.19 (1.59)"], "largest move of a host atom, Å": 0.61, "distance from the site's middle, Å": 1.38, "swelling of the crystal at a fixed number of sites, Å³, from the stress": 18.8, "Bader charge, e": -1.05}, "search": {"starts": 2, "of which ended in this form": 2}, "doubts": ["Some of these results are doubtful; see the notes after them."], "notes_on_the_results": {"doubts": ["In r²SCAN it's only metastable, since the same atoms are 0.38 eV lower as a pair: Cl at a vacancy of Al, near Al on the Cu site 2a."]}}, {"defect": "Cl bound to a vacancy on the Cu site 4i (number 1)", "the added resistivity in the dilute limit, in µΩ·cm per at.%, as a mean over directions": {"r²SCAN": 23.2, "PBEsol": 22.2, "RPBE": 21.6, "LAK": 23.1}, "the methods' range, as % of their mean": 7, "that resistivity along each axis, in r²SCAN": {"a": 27.7, "b": 21.0, "c": 19.2}, "that resistivity from the small cell, in r²SCAN": {"relaxed": 23.2, "with the host's atoms left on their sites": 19.3}, "the relaxed defect, in r²SCAN": {"nearest atoms' distances from it, Å (and those of their sites in the perfect crystal)": ["1 Al at 2.27 (1.83)", "1 Al at 2.31 (1.46)", "1 Al at 2.40 (2.37)"], "largest move of a host atom, Å": 0.86, "distance from the site's middle, Å": 1.44, "swelling of the crystal at a fixed number of sites, Å³, from the stress": 13.8}, "search": {"starts": 2, "of which ended in this form": 2}, "doubts": ["Some of these results are doubtful; see the notes after them."], "notes_on_the_results": {"doubts": ["A host atom has moved 0.86 Å from its site, so the name says only how the defect began, and the method is less reliable for it."]}}, {"defect": "Cl bound to a vacancy on the Cu site 4i (number 2)", "the added resistivity in the dilute limit, in µΩ·cm per at.%, as a mean over directions": {"r²SCAN": 21.4, "PBEsol": 20.8, "RPBE": 20.0, "LAK": 21.3}, "the methods' range, as % of their mean": 7, "that resistivity along each axis, in r²SCAN": {"a": 24.4, "b": 17.9, "c": 19.7}, "that resistivity from the small cell, in r²SCAN": {"relaxed": 21.3, "with the host's atoms left on their sites": 20.1}, "the relaxed defect, in r²SCAN": {"nearest atoms' distances from it, Å (and those of their sites in the perfect crystal)": ["1 Al at 2.24 (1.53)", "1 Cu at 2.27 (1.94)", "2 Al at 2.64 (2.52)", "2 Al at 2.76 (2.62)"], "largest move of a host atom, Å": 0.72, "distance from the site's middle, Å": 1.14, "swelling of the crystal at a fixed number of sites, Å³, from the stress": 15.4, "Bader charge, e": -1.03}, "search": {"starts": 2, "of which ended in this form": 2}, "doubts": ["Some of these results are doubtful; see the notes after them."], "notes_on_the_results": {"doubts": ["A host atom has moved 0.72 Å from its site, so the name says only how the defect began, and the method is less reliable for it."]}}], "lower pairs": [{"defect": "Cl at a vacancy of Cu, near Cu on the Al site 2d", "the added resistivity in the dilute limit, in µΩ·cm per at.%, as a mean over directions": {"r²SCAN": 27.6, "PBEsol": 26.6, "RPBE": 25.5, "LAK": 27.6}, "the methods' range, as % of their mean": 8, "its energy less that of Cl bound to a vacancy on the Al site 2d, which has the same atoms, eV": {"r²SCAN": -0.16, "PBEsol": -0.13, "RPBE": -0.21}, "that resistivity along each axis, in r²SCAN": {"a": 33.6, "b": 24.7, "c": 22.8}, "that resistivity from the small cell, in r²SCAN": {"relaxed": 27.3}, "the relaxed defect, in r²SCAN": {"nearest atoms' distances from it, Å (and those of their sites in the perfect crystal)": ["1 Al at 2.27 (1.96)", "1 Al at 2.28 (1.48)", "1 Cu at 2.39 (1.35)", "1 Cu at 2.76 (2.64)"], "largest move of a host atom, Å": 2.43, "distance from the site's middle, Å": 2.24, "its distance from the nearest site, which is Cu's, Å": 1.35, "host atoms that moved over 1 Å": ["Cu by 2.43 Å, to 0.22 Å from the nearest site, which is Al's"], "swelling of the crystal at a fixed number of sites, Å³, from the stress": 10.4, "Bader charge, e": -1.02}, "search": {"starts": 3, "of which ended in this form": 1, "next lowest ends, in r²SCAN": [{"eV higher, in the large cell": 0.17, "nearest atoms": {"Cu": 4, "Al": 1}, "shortest distance, Å": 2.3}]}, "doubts": ["Some of these results are doubtful; see the notes after them."], "notes_on_the_results": {"doubts": ["In r²SCAN the pair is hardly bound, if at all, as its energy is +0.00 eV against two separate defects, Cl bound to a vacancy on the Cu site 4i (number 1) and Cu on the Al site 2d."]}}, {"defect": "Cl at a vacancy of Al, near Al on the Cu site 2a", "the added resistivity in the dilute limit, in µΩ·cm per at.%, as a mean over directions": {"r²SCAN": 17.6, "PBEsol": 17.0, "RPBE": 16.8, "LAK": 17.7}, "the methods' range, as % of their mean": 5, "its energy less that of Cl bound to a vacancy on the Cu site 2a, which has the same atoms, eV": {"r²SCAN": -0.38, "PBEsol": -0.25, "RPBE": -0.3}, "that resistivity along each axis, in r²SCAN": {"a": 16.1, "b": 18.7, "c": 15.3}, "that resistivity from the small cell, in r²SCAN": {"relaxed": 17.4}, "the relaxed defect, in r²SCAN": {"nearest atoms' distances from it, Å (and those of their sites in the perfect crystal)": ["1 Al at 2.27 (0.96)", "1 Al at 2.29 (1.94)", "1 Cu at 2.29 (2.05)"], "largest move of a host atom, Å": 2.61, "distance from the site's middle, Å": 2.13, "its distance from the nearest site, which is Al's, Å": 0.96, "host atoms that moved over 1 Å": ["Al by 2.61 Å, to 0.14 Å from the nearest site, which is Cu's"], "swelling of the crystal at a fixed number of sites, Å³, from the stress": 17.1}, "search": {"starts": 5, "of which ended in this form": 1, "next lowest ends, in r²SCAN": [{"eV higher, in the large cell": 0.09, "nearest atoms": {"Cu": 2, "Al": 2}, "shortest distance, Å": 2.29}, {"eV higher, in the large cell": 0.38, "nearest atoms": {"Al": 2}, "shortest distance, Å": 2.19}]}}], "where it sits": {"about": "Each place's energy over the lowest one's, in eV, with any host atom that it replaces returned to the crystal. Vibrations are left out, and this doesn't say how much dissolves. Those of the lower pairs that have a displaced host atom are left out of all this, and can be the lowest near a bound. The energies depend on the host's chemical potentials, and are given at the two outer bounds, where one of its own point defects costs nothing. A compound that forms a second phase first can stop an eV or more short of either. A functional is left out if those defects lack it, or if in it they would form by themselves. A place that is lowest at both bounds is lowest at any composition, and otherwise these don't settle it.", "at the bound that is rich in Cu": {"as an extra atom that has pushed Cu off its site": {"r²SCAN": 0.5, "PBEsol": 0.44, "RPBE": 0.4}, "bound to a vacancy on the Al site 2d": {"r²SCAN": 0.46, "PBEsol": 0.37, "RPBE": 0.42}, "bound to a vacancy on the Al site 4i (number 1)": {"r²SCAN": 0.0, "PBEsol": 0.0, "RPBE": 0.0}, "bound to a vacancy on the Al site 4i (number 2)": {"r²SCAN": 0.01, "PBEsol": 0.11, "RPBE": 0.07}, "bound to a vacancy on the Cu site 2a": {"r²SCAN": 0.97, "PBEsol": 0.92, "RPBE": 0.82}, "bound to a vacancy on the Cu site 4i (number 1)": {"r²SCAN": 0.29, "PBEsol": 0.17, "RPBE": 0.14}, "bound to a vacancy on the Cu site 4i (number 2)": {"r²SCAN": 0.6, "PBEsol": 0.43, "RPBE": 0.47}}, "at the bound that is rich in Al": {"as an extra atom that has pushed Cu off its site": {"r²SCAN": 0.66, "PBEsol": 0.73, "RPBE": 0.65}, "bound to a vacancy on the Al site 2d": {"r²SCAN": 1.07, "PBEsol": 1.13, "RPBE": 1.08}, "bound to a vacancy on the Al site 4i (number 1)": {"r²SCAN": 0.61, "PBEsol": 0.76, "RPBE": 0.65}, "bound to a vacancy on the Al site 4i (number 2)": {"r²SCAN": 0.62, "PBEsol": 0.87, "RPBE": 0.73}, "bound to a vacancy on the Cu site 2a": {"r²SCAN": 0.67, "PBEsol": 0.75, "RPBE": 0.68}, "bound to a vacancy on the Cu site 4i (number 1)": {"r²SCAN": 0.0, "PBEsol": 0.0, "RPBE": 0.0}, "bound to a vacancy on the Cu site 4i (number 2)": {"r²SCAN": 0.3, "PBEsol": 0.26, "RPBE": 0.33}}, "halfway between those": {"as an extra atom that has pushed Cu off its site": {"r²SCAN": 0.43, "PBEsol": 0.5, "RPBE": 0.45}, "bound to a vacancy on the Al site 2d": {"r²SCAN": 0.61, "PBEsol": 0.66, "RPBE": 0.68}, "bound to a vacancy on the Al site 4i (number 1)": {"r²SCAN": 0.16, "PBEsol": 0.29, "RPBE": 0.26}, "bound to a vacancy on the Al site 4i (number 2)": {"r²SCAN": 0.17, "PBEsol": 0.4, "RPBE": 0.33}, "bound to a vacancy on the Cu site 2a": {"r²SCAN": 0.67, "PBEsol": 0.75, "RPBE": 0.68}, "bound to a vacancy on the Cu site 4i (number 1)": {"r²SCAN": 0.0, "PBEsol": 0.0, "RPBE": 0.0}, "bound to a vacancy on the Cu site 4i (number 2)": {"r²SCAN": 0.3, "PBEsol": 0.26, "RPBE": 0.33}}}, "series": ["The resistivity of Cl between the sites in conductors for wiring", "The resistivity of foreign atoms between the sites of CuAl", "The resistivity of Cl in place of an atom in conductors for wiring", "The resistivity of foreign atoms on the Al site 2d of CuAl", "The resistivity of foreign atoms on the Al site 4i (number 1) of CuAl", "The resistivity of foreign atoms on the Al site 4i (number 2) of CuAl", "The resistivity of foreign atoms on the Cu site 2a of CuAl", "The resistivity of foreign atoms on the Cu site 4i (number 1) of CuAl", "The resistivity of foreign atoms on the Cu site 4i (number 2) of CuAl", "The resistivity of Cl paired with a vacancy or a displaced atom in conductors for wiring"], "structures, in r²SCAN": {"crystal": {"primitive vectors, Å": [[0.0, -4.0646, 0.0], [-5.9887, 2.0323, 0.0005], [-2.067, 2.0323, -5.6235]], "atoms, Å": ["Al -4.0278 0 -2.8115", "Al -2.0112 -2.0323 -3.0278", "Al -6.0445 2.0323 -2.5952", "Al -1.4504 -2.0323 -0.0246", "Al -6.6052 2.0323 -5.5984", "Cu 0 0 0", "Cu -5.9096 0 -4.2724", "Cu -2.146 0 -1.3506", "Cu -3.792 -2.0323 -1.2823", "Cu -4.2636 2.0323 -4.3407"], "supercell, in primitive vectors": [[4, 1, 1], [-2, 1, 1], [-1, -3, 1]]}, "Cl as an extra atom that has pushed Cu off its site": {"place in the crystal, Å": [-4.105, 5.464, 2.435], "nearest atoms, from there": ["Cl 0 0 0", "Al -2.137 0.631 0.205", "Al 0.166 -2.088 0.99", "Al 2.285 0.67 0.255", "Cu 2.056 -1.497 -1.169", "Al -0.421 -1.392 -2.537", "Al 0.193 2.999 0.71", "Cu -1.887 0.722 -2.474", "Cu -2.064 -1.457 1.955", "Cu 2.43 -1.41 1.913", "Cu -1.818 2.78 -0.794", "Al -1.29 0.625 3.189", "Cu 2.005 2.714 -1.089", "Al -0.16 2.581 -2.463", "Cu 0.168 -1.395 3.304", "Cu 0.276 -3.42 -1.097", "Al 1.65 0.623 3.199", "Al 2.648 0.639 -2.434", "Cu -1.979 2.663 1.811", "Cu 0.309 0.6 -3.8", "Al -1.909 -3.482 0.123", "Cu 2.389 2.65 1.863", "Al -3.876 -1.414 0.4", "Cu 0.175 2.648 3.186", "Al 2.283 -3.486 0.295", "Cu -3.666 0.62 2.023", "Al -3.288 -1.371 -2.44"]}, "Cl bound to a vacancy on the Al site 2d": {"place in the crystal, Å": [-4.028, 0.0, -2.811], "nearest atoms, from there": ["Cl -0.193 0 0.777", "Cu -1.823 0 -1.491", "Cu 2.005 0 1.444", "Cu -0.258 -2.092 -1.574", "Cu -0.258 2.092 -1.574", "Cu 0.274 -2.18 1.629", "Cu 0.274 2.18 1.629", "Al 0.466 0 -2.757", "Al 2.049 -2.106 -0.232", "Al 2.049 2.106 -0.232", "Al -2.053 -2.138 0.165", "Al -2.053 2.138 0.165", "Al -0.694 0 3.154", "Al -3.919 0 -0.226", "Cu 1.95 2.021 -2.795", "Cu 1.95 -2.021 -2.795", "Al 3.975 0 0.16", "Cu -1.992 2.079 2.836", "Cu -1.992 -2.079 2.836", "Al 0.003 -4.061 -0.007", "Al 0.003 4.061 -0.007", "Al -2.564 -2.022 -2.778", "Al -2.564 2.022 -2.778", "Al 2.595 -2.044 2.806", "Al 2.595 2.044 2.806", "Al 3.402 0 -2.795", "Al -3.44 0 2.785"]}, "Cl bound to a vacancy on the Al site 4i (number 1)": {"place in the crystal, Å": [-2.011, -2.032, -3.028], "nearest atoms, from there": ["Cl 0.813 0 0.1", "Cu -1.774 0 1.756", "Cu -2.289 0 -1.358", "Cu -0.038 0 -2.735", "Al -1.975 -1.999 0.211", "Al -1.975 1.999 0.211", "Cu -0.21 -2.138 1.832", "Cu -0.21 2.138 1.832", "Cu 2.335 0 -1.596", "Al 1.954 -2.178 0.516", "Al 1.954 2.178 0.516", "Al 0.515 0 3.079", "Al -1.485 2.024 -2.601", "Al -1.485 -2.024 -2.601", "Al 1.406 -2.056 -2.663", "Al 1.406 2.056 -2.663", "Al -4 0 0.449", "Al -0.02 -4.051 0.018", "Al -0.02 4.051 0.018", "Al 4.058 0 0.149", "Cu 1.995 -2.031 3.047", "Cu 1.995 2.031 3.047", "Cu 3.739 -2.049 -1.286", "Cu 3.739 2.049 -1.286", "Al -2.54 2.023 3.05", "Al -2.54 -2.023 3.05", "Cu -2.205 0 -3.959"]}, "Cl bound to a vacancy on the Al site 4i (number 2)": {"place in the crystal, Å": [-1.45, -2.032, -0.025], "nearest atoms, from there": ["Cl 0.887 0 0.028", "Cu -0.717 -2.084 -1.333", "Cu -0.717 2.084 -1.333", "Cu -0.761 2.085 1.344", "Cu -0.761 -2.085 1.344", "Cu -2.351 0 -1.27", "Cu 1.486 -2.222 0.022", "Cu 1.486 2.222 0.022", "Cu -2.387 0 1.366", "Al -0.506 0 2.814", "Al -0.561 0 -2.987", "Al 3.159 0 0.051", "Al 1.38 -2.082 -2.603", "Al 1.38 2.082 -2.603", "Al -3.037 2.03 0.049", "Al -3.037 -2.03 0.049", "Al 1.515 2.094 2.648", "Al 1.515 -2.094 2.648", "Al -0.058 -4.087 0.004", "Al -0.058 4.087 0.004", "Al -2.587 -2.027 -2.78", "Al -2.587 2.027 -2.78", "Cu 3.61 2.058 1.385", "Cu 3.652 2.052 -1.28", "Cu 3.61 -2.058 1.385", "Cu 3.652 -2.052 -1.28", "Al 3.394 0 -2.777"]}, "Cl bound to a vacancy on the Cu site 2a": {"place in the crystal, Å": [0.0, 0.0, 0.0], "nearest atoms, from there": ["Cl 0 1.375 0", "Al -1.431 -1.935 -0.017", "Al 1.431 -1.935 0.017", "Al 0.06 -0.078 2.606", "Al -0.06 -0.078 -2.606", "Cu -2.243 -0.04 -1.387", "Cu 2.243 -0.04 1.387", "Cu -2.306 -0.03 1.328", "Cu 2.306 -0.03 -1.328", "Al 2.054 2.125 0.037", "Al -2.054 2.125 -0.037", "Al -1.949 -2.023 2.789", "Al 1.949 -2.023 -2.789", "Cu 0 -3.975 0", "Al -1.968 2.016 2.811", "Al 1.968 2.016 -2.811", "Al 1.994 2.007 3.013", "Al -1.994 2.007 -3.013", "Cu 0 4.146 0", "Al -2.021 -2.044 -3.02", "Al 2.021 -2.044 3.02", "Cu -3.832 -2.052 -1.285", "Cu 3.832 -2.052 1.285", "Al -4.534 0.002 0.014", "Al 4.534 0.002 -0.014", "Cu -3.883 -2.048 1.367", "Cu 3.883 -2.048 -1.367"]}, "Cl bound to a vacancy on the Cu site 4i (number 1)": {"place in the crystal, Å": [-5.91, 0.0, -4.272], "nearest atoms, from there": ["Cl -0.382 0.664 1.223", "Al 1.911 -0.017 1.352", "Al -0.629 -1.963 -1.185", "Al -2.191 -0.661 0.9", "Al -0.667 2.028 -1.416", "Cu -2.155 -0.022 -1.484", "Cu 0.043 0.001 -2.654", "Cu 1.678 -2.067 -0.012", "Al 2.371 0.006 -1.325", "Cu 1.756 2.13 -0.081", "Al -0.105 -2.376 1.753", "Al -0.111 2.785 2.103", "Cu 1.679 -2.012 -2.653", "Cu 1.687 2.018 -2.666", "Cu 0.013 4.067 -0.011", "Cu 0.009 -4.128 -0.01", "Cu 2.101 -2.015 2.934", "Cu 2.151 2.047 2.99", "Cu -2.245 -2.077 2.911", "Al -3.575 2.014 -1.39", "Cu -4.36 -0.004 -0.088", "Al -3.611 -2.041 -1.368", "Cu -2.326 2.146 3.109", "Al 1.379 0.011 4.294", "Al -1.564 0.006 4.256", "Cu 3.851 -2.032 -1.349", "Al -2.224 0.007 -3.996"]}, "Cl bound to a vacancy on the Cu site 4i (number 2)": {"place in the crystal, Å": [-3.792, -2.032, -1.282], "nearest atoms, from there": ["Cl -1.093 0 -0.311", "Al 1.745 0 -1.69", "Al 2.256 0 1.192", "Cu 1.654 -2.057 -0.089", "Cu 1.654 2.057 -0.089", "Al -0.734 2.053 1.493", "Al -0.734 -2.053 1.493", "Al -0.135 -2.054 -1.659", "Al -0.135 2.054 -1.659", "Cu -0.056 0 2.767", "Cu -2.279 0 1.622", "Cu -0.467 0 -3.196", "Al -2.715 0 -1.859", "Cu 1.584 2.015 2.546", "Cu 1.584 -2.015 2.546", "Cu -0.017 -3.985 0.008", "Cu -0.017 3.984 0.008", "Cu -2.11 -2.056 -3.056", "Cu -2.11 2.056 -3.056", "Cu -4.381 0 -0.029", "Al -3.69 2.037 1.278", "Al -3.69 -2.037 1.278", "Al 3.737 -2.037 -1.319", "Al 3.737 2.037 -1.319", "Cu 3.782 -2.027 1.28", "Cu 3.782 2.027 1.28", "Al 1.86 0 4.113"]}, "Cl at a vacancy of Cu, near Cu on the Al site 2d": {"place of the site that lost its atom, Å": [-4.028, 0.0, -2.811], "nearest atoms, from there": ["Cu 0.16 0.043 -0.143", "Cl -2.12 -0.647 -0.304", "Cu 1.87 -0.005 1.511", "Cu 0.238 2.042 1.495", "Cu -0.226 2.098 -1.508", "Cu 0.285 -2.065 1.553", "Cu -0.17 -2.146 -1.556", "Al 0.507 0.009 -2.704", "Al 1.97 -1.93 -0.231", "Al -0.478 -0.006 2.749", "Al 1.981 1.96 -0.232", "Al -1.963 2.312 0.285", "Al -1.99 -2.732 0.622", "Cu -1.959 2.018 2.805", "Al 3.971 0 0.233", "Cu 1.975 2.042 -2.826", "Cu 1.991 -2.043 -2.845", "Cu -1.967 -2.028 2.939", "Al 0.142 -4.11 -0.079", "Al 0.075 4.119 -0.041", "Al -4.076 0.488 -0.483", "Al -2.534 1.965 -2.648", "Al 2.568 2.031 2.78", "Al 2.589 -2.033 2.792", "Al -2.57 -2.035 -2.883", "Al 3.412 0.001 -2.793", "Al -3.425 -0.006 2.786", "Cu -4.193 -2.128 1.619", "Cu -4.043 0.016 -2.924"]}, "Cl at a vacancy of Al, near Al on the Cu site 2a": {"place of the site that lost its atom, Å": [0.0, 0.0, 0.0], "nearest atoms, from there": ["Al 0.001 -0.139 -0.001", "Cl 0.494 2.074 0.017", "Cu -2.11 -0.027 -1.358", "Cu -2.149 -0.018 1.303", "Cu 2.148 -0.09 1.371", "Cu 2.189 -0.073 -1.332", "Al 1.617 -2.128 0.016", "Al -1.609 -2.146 -0.018", "Al -0.071 -0.03 -2.732", "Al 0.099 -0.023 2.733", "Al -1.8 2.095 -0.025", "Al 1.95 2.025 -2.795", "Al -1.942 2.035 2.809", "Al -1.953 -2.042 2.821", "Al 1.973 -2.057 -2.836", "Cu 0.003 -4.037 -0.001", "Al -1.987 2.059 -3.015", "Al 2.011 2.05 3.014", "Al -2.008 -2.069 -3.04", "Al 2.021 -2.086 3.046", "Cu -0.053 4.303 0.003", "Al 4.472 -0.006 -0.026", "Cu 3.783 2.023 1.29", "Cu -3.813 -2.034 -1.31", "Al -4.522 -0.001 0.023", "Cu 3.824 2.023 -1.344", "Cu 3.833 -2.063 1.324", "Cu 2.164 4.124 1.36", "Cu 2.206 4.115 -1.322", "Al 0.069 4.126 2.633", "Al -0.06 4.133 -2.627"]}}, "run_times": ["r²SCAN relaxation of the perfect crystal in our DFT code (10 atoms): 43 s on 8 vCPUs (AMD EPYC).", "r²SCAN relaxations from several starts, without symmetry, in our DFT code, 12 runs (80 to 81 atoms): 334 to 1,346 s each on 16 vCPUs (AMD EPYC, Intel Xeon, Intel Xeon 6975P-C).", "r²SCAN relaxation in our DFT code, in which at least one calculation stopped for want of memory, 11 runs: 260 to 3,481 s each on 16 vCPUs (AMD EPYC, AMD EPYC 9755, Intel Xeon, Intel Xeon 6975P-C).", "r²SCAN relaxation in our DFT code, 11 runs (240 to 241 atoms): 26 to 48 s each on one H100.", "r²SCAN search for lower electronic states in our DFT code, in which at least one calculation stopped for want of memory, 4 runs: 466 to 1,291 s each on 16 vCPUs (AMD EPYC, Intel Xeon).", "r²SCAN search for lower electronic states in our DFT code, 4 runs (80 to 81 atoms): 27 to 34 s each on one H100.", "PBEsol stresses of the perfect crystal, for its volume, in our DFT code (10 atoms): 108 s on 8 vCPUs (AMD EPYC).", "PBEsol search for lower electronic states in our DFT code, in which at least one calculation stopped for want of memory, 6 runs: 308 to 619 s each on 16 vCPUs (AMD EPYC, AMD EPYC 9755, Intel Xeon 6975P-C).", "PBEsol search for lower electronic states in our DFT code, 6 runs (80 to 81 atoms): 18 to 22 s each on one H100.", "RPBE stresses of the perfect crystal, for its volume, in our DFT code (10 atoms): 80 s on 8 vCPUs (AMD EPYC).", "RPBE search for lower electronic states in our DFT code, in which at least one calculation stopped for want of memory, 3 runs: 301 to 359 s each on 16 vCPUs (AMD EPYC, AMD EPYC 9R45).", "RPBE search for lower electronic states in our DFT code, 3 runs (80 to 81 atoms): 19 to 26 s each on one H100.", "r²SCAN residual resistivity in our DFT code, in which at least one calculation stopped for want of memory, 7 runs: 376 to 1,411 s each on 16 vCPUs (AMD EPYC, Intel Xeon, Intel Xeon 6975P-C).", "r²SCAN residual resistivity in our DFT code, 7 runs (240 to 241 atoms): 37 to 59 s each on one H100.", "PBEsol residual resistivity in our DFT code, in which at least one calculation stopped for want of memory, 5 runs: 351 to 936 s each on 16 vCPUs (AMD EPYC, AMD EPYC 9755, Intel Xeon).", "PBEsol residual resistivity in our DFT code, 5 runs (240 to 241 atoms): 31 to 35 s each on one H100.", "RPBE residual resistivity in our DFT code, in which at least one calculation stopped for want of memory, 4 runs: 135 to 216 s each on 16 vCPUs (AMD EPYC, Intel Xeon).", "RPBE residual resistivity in our DFT code, 4 runs (240 to 241 atoms): 34 to 44 s each on one H100.", "LAK stresses of the perfect crystal, for its volume, in our DFT code (10 atoms): 170 s on 8 vCPUs (AMD EPYC).", "LAK residual resistivity in our DFT code, in which at least one calculation stopped for want of memory, 9 runs: 167 to 401 s each on 16 vCPUs (AMD EPYC, Intel Xeon, Intel Xeon 6975P-C).", "LAK residual resistivity in our DFT code, 9 runs (240 to 241 atoms): 38 to 51 s each on one H100.", "r²SCAN residual resistivity in our DFT code, 17 runs (80 to 240 atoms): 210 to 1,640 s each on 16 vCPUs (AMD EPYC, AMD EPYC 9755, Intel Xeon, Intel Xeon 6975P-C, Intel Xeon Platinum 8259CL, Intel Xeon Platinum 8488C).", "r²SCAN single point on the perfect supercell in our DFT code, 2 runs (80 to 240 atoms): 45 to 86 s each on 16 vCPUs (AMD EPYC).", "PBEsol single point on the perfect supercell in our DFT code (240 atoms): 87 s on 16 vCPUs (AMD EPYC).", "RPBE single point on the perfect supercell in our DFT code (240 atoms): 68 s on 16 vCPUs (AMD EPYC).", "r²SCAN stresses of the perfect crystal, for its volume, in our DFT code (10 atoms): 105 s on 8 vCPUs (AMD EPYC).", "r²SCAN search for lower electronic states in our DFT code, 5 runs (80 atoms): 593 to 1,002 s each on 16 vCPUs (Intel Xeon, Intel Xeon 6975P-C).", "PBEsol search for lower electronic states in our DFT code, 3 runs (80 atoms): 327 to 432 s each on 16 vCPUs (Intel Xeon 6975P-C).", "RPBE search for lower electronic states in our DFT code, 6 runs (80 atoms): 376 to 807 s each on 16 vCPUs (AMD EPYC, AMD EPYC 9755, Intel Xeon, Intel Xeon 6975P-C).", "RPBE residual resistivity in our DFT code, 5 runs (240 atoms): 557 to 971 s each on 16 vCPUs (AMD EPYC, AMD EPYC 9R45, Intel Xeon 6975P-C).", "PBEsol residual resistivity in our DFT code, 4 runs (240 atoms): 801 to 1,494 s each on 16 vCPUs (AMD EPYC 9755, Intel Xeon 6975P-C)."]}